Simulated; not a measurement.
{"formula": "SrNb5O8", "space_group": "P4/m", "property": "shifts of the vibrations at Γ with pressure", "method": {"name": "harmonic modes at Γ, from force constants by perturbation theory in r²SCAN, in cells with 2% less and more volume, with the shape and atoms relaxed", "program": "The DFT code, with our own scripts for the modes and their slopes", "known_error": "In our only test on a metal, Sb, the slope was nearly twice the measured one, while in 14 insulators without moments, half of 62 measured slopes, all under 10 cm⁻¹ per GPa, were met within 0.4."}, "notes": ["A Grüneisen parameter is −d ln ν/d ln V, and a slope is that times the frequency over the bulk modulus, both at zero pressure and 0 K.", "In our tests, two codes' Grüneisen parameters differed by up to 0.15 for lines above 170 cm⁻¹, and mostly by up to 0.4 for those from 90 to 150, and none under 90 was compared. For a line near 90 cm⁻¹ that pressure softens fast, they were −5.9 and −4.4.", "In our tests on 20 non-magnetic metals in r²SCAN, 1.5 times the k-points along each axis changed the highest line's Grüneisen parameter by 3% or less in 18, and by 10 and 14% in the other two.", "The k-points can move a metal's low modes far: in our tests a denser mesh raised one by half in one metal, and made a large imaginary one real in another."], "caution": "Some of these results are doubtful; see the notes after them.", "structure": {"cell": {"a": 6.564, "c": 4.105}, "sites": [["Sr", "1a", 0, 0, 0], ["Nb", "1c", 0.5, 0.5, 0], ["Nb", "4k", 0.2099, 0.3993, 0.5], ["O", "4j", 0.2015, 0.3828, 0], ["O", "4k", 0.0978, 0.7041, 0.5]], "relaxed_in": "r²SCAN", "starting_structure": "a guess, made by putting other elements into another crystal's structure, and relaxing or resizing it with learned potentials"}, "values": {"highest_mode_slope_cm-1_per_GPa": 5.2, "highest_mode_gruneisen_parameter": 1.62, "least_gruneisen_parameter_of_modes_from_50_cm-1": -0.12, "modes": [{"frequency_cm-1": 72, "symmetry": "Au", "allowed_in": "infrared", "gruneisen_parameter": 6.4, "slope_cm-1_per_GPa": 2.5, "kinetic_energy_and_motion": "Sr 86%"}, {"frequency_cm-1": 77, "symmetry": "Eu", "allowed_in": "infrared", "gruneisen_parameter": 7.2, "slope_cm-1_per_GPa": 3.0, "kinetic_energy_and_motion": "Sr 84%"}, {"frequency_cm-1": 153, "symmetry": "Ag", "allowed_in": "Raman", "gruneisen_parameter": 1.3, "slope_cm-1_per_GPa": 1.1, "kinetic_energy_and_motion": "Nb 82%, O 18%"}, {"frequency_cm-1": 157, "symmetry": "Eg", "allowed_in": "Raman", "gruneisen_parameter": 0.4, "slope_cm-1_per_GPa": 0.4, "kinetic_energy_and_motion": "Nb 90%"}, {"frequency_cm-1": 177, "symmetry": "Bg", "allowed_in": "Raman", "gruneisen_parameter": 1.32, "slope_cm-1_per_GPa": 1.3, "kinetic_energy_and_motion": "Nb 92%"}, {"frequency_cm-1": 185, "symmetry": "Bu", "allowed_in": "neither Raman nor infrared", "gruneisen_parameter": 0.68, "slope_cm-1_per_GPa": 0.7, "kinetic_energy_and_motion": "Nb 94%"}, {"frequency_cm-1": 196, "symmetry": "Eu", "allowed_in": "infrared", "gruneisen_parameter": 1.22, "slope_cm-1_per_GPa": 1.3, "kinetic_energy_and_motion": "Nb 87%"}, {"frequency_cm-1": 247, "symmetry": "Au", "allowed_in": "infrared", "gruneisen_parameter": 1.75, "slope_cm-1_per_GPa": 2.3, "kinetic_energy_and_motion": "Nb 99%"}, {"frequency_cm-1": 248, "symmetry": "Bg", "allowed_in": "Raman", "gruneisen_parameter": 1.28, "slope_cm-1_per_GPa": 1.7, "kinetic_energy_and_motion": "Nb 69%, O 31%"}, {"frequency_cm-1": 258, "symmetry": "Eu", "allowed_in": "infrared", "gruneisen_parameter": 1.33, "slope_cm-1_per_GPa": 1.9, "kinetic_energy_and_motion": "Nb 85%"}, {"frequency_cm-1": 258, "symmetry": "Ag", "allowed_in": "Raman", "gruneisen_parameter": 1.29, "slope_cm-1_per_GPa": 1.8, "kinetic_energy_and_motion": "Nb 67%, O 33%"}, {"frequency_cm-1": 278, "symmetry": "Eg", "allowed_in": "Raman", "gruneisen_parameter": 0.31, "slope_cm-1_per_GPa": 0.5, "kinetic_energy_and_motion": "O 94%"}, {"frequency_cm-1": 286, "symmetry": "Au", "allowed_in": "infrared", "gruneisen_parameter": 0.43, "slope_cm-1_per_GPa": 0.7, "kinetic_energy_and_motion": "O 81%, Nb 19%"}, {"frequency_cm-1": 287, "symmetry": "Ag", "allowed_in": "Raman", "gruneisen_parameter": 0.52, "slope_cm-1_per_GPa": 0.8, "kinetic_energy_and_motion": "O 61%, Nb 39%"}, {"frequency_cm-1": 294, "symmetry": "Bu", "allowed_in": "neither Raman nor infrared", "gruneisen_parameter": -0.12, "slope_cm-1_per_GPa": -0.2, "kinetic_energy_and_motion": "O 98%"}, {"frequency_cm-1": 307, "symmetry": "Eu", "allowed_in": "infrared", "gruneisen_parameter": 0.03, "slope_cm-1_per_GPa": 0.0, "kinetic_energy_and_motion": "O 85%"}, {"frequency_cm-1": 350, "symmetry": "Bg", "allowed_in": "Raman", "gruneisen_parameter": 0.29, "slope_cm-1_per_GPa": 0.6, "kinetic_energy_and_motion": "O 98%"}, {"frequency_cm-1": 374, "symmetry": "Bg", "allowed_in": "Raman", "gruneisen_parameter": 1.46, "slope_cm-1_per_GPa": 2.9, "kinetic_energy_and_motion": "O 70%, Nb 30%; stretches Nb–O"}, {"frequency_cm-1": 409, "symmetry": "Eu", "allowed_in": "infrared", "gruneisen_parameter": 1.58, "slope_cm-1_per_GPa": 3.5, "kinetic_energy_and_motion": "O 85%; stretches Nb–O"}, {"frequency_cm-1": 475, "symmetry": "Ag", "allowed_in": "Raman", "gruneisen_parameter": 1.34, "slope_cm-1_per_GPa": 3.4, "kinetic_energy_and_motion": "O 95%; stretches Nb–O"}, {"frequency_cm-1": 489, "symmetry": "Eu", "allowed_in": "infrared", "gruneisen_parameter": 0.72, "slope_cm-1_per_GPa": 1.9, "kinetic_energy_and_motion": "O 85%, Nb 15%; stretches Nb–O"}, {"frequency_cm-1": 496, "symmetry": "Eg", "allowed_in": "Raman", "gruneisen_parameter": 2.31, "slope_cm-1_per_GPa": 6.2, "kinetic_energy_and_motion": "O 95%; stretches Nb–O"}, {"frequency_cm-1": 504, "symmetry": "Bg", "allowed_in": "Raman", "gruneisen_parameter": 0.97, "slope_cm-1_per_GPa": 2.6, "kinetic_energy_and_motion": "O 96%; stretches Nb–O"}, {"frequency_cm-1": 512, "symmetry": "Bu", "allowed_in": "neither Raman nor infrared", "gruneisen_parameter": 2.26, "slope_cm-1_per_GPa": 6.3, "kinetic_energy_and_motion": "O 96%; stretches Nb–O"}, {"frequency_cm-1": 521, "symmetry": "Au", "allowed_in": "infrared", "gruneisen_parameter": 2.1, "slope_cm-1_per_GPa": 5.9, "kinetic_energy_and_motion": "O 94%; stretches Nb–O"}, {"frequency_cm-1": 553, "symmetry": "Ag", "allowed_in": "Raman", "gruneisen_parameter": 0.88, "slope_cm-1_per_GPa": 2.6, "kinetic_energy_and_motion": "O 94%; stretches Nb–O"}, {"frequency_cm-1": 571, "symmetry": "Bg", "allowed_in": "Raman", "gruneisen_parameter": 2.08, "slope_cm-1_per_GPa": 6.4, "kinetic_energy_and_motion": "O 97%; stretches Nb–O"}, {"frequency_cm-1": 585, "symmetry": "Eu", "allowed_in": "infrared", "gruneisen_parameter": 2.13, "slope_cm-1_per_GPa": 6.7, "kinetic_energy_and_motion": "O 96%; stretches Nb–O"}, {"frequency_cm-1": 601, "symmetry": "Ag", "allowed_in": "Raman", "gruneisen_parameter": 1.62, "slope_cm-1_per_GPa": 5.2, "kinetic_energy_and_motion": "O 99%; stretches Nb–O"}], "bulk_modulus_GPa": 185, "percent_change_of_axes_for_1_percent_of_volume": {"a": 0.38, "c": 0.25}}, "ground_state": {"method": "r²SCAN", "program": "dft", "energy_above_hull_meV_per_atom": 3, "magnetic_order": "none"}, "notes_on_the_results": {"notes": ["If it's really a metal, free electrons largely hide the infrared lines.", "A separate calculation of its harmonic spectrum, by frozen waves, found no imaginary mode at its own wavevectors."]}, "run_times": {"this_property": ["r²SCAN relaxation in a fixed cell, 5 runs (14 atoms, 504 k-points): from 18 s (2 steps) to 34 s (6 steps) on 16 vCPUs (Intel Xeon), summing to 2.1 min.", "r²SCAN DFPT Γ-point phonons with their ground state, 3 runs (14 atoms, 504 k-points): 11 to 23 min each on 16 vCPUs, summing to 45 min.", "Together these used 13 vCPU-hours."]}}